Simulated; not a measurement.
{"formula": "Sc3SnO", "space_group": "P4/mbm", "property": "orbital make-up of the electronic states", "method": {"name": "r²SCAN, with Löwdin's projections of the states", "program": "our DFT code", "known_error": "In our tests on 61 crystals, our DFT code and VASP agreed within 0.05 eV on a centre and 1 point on a share nine times in ten, but another choice of orbitals often changes a share by 10 to 60% of itself, and typically moves a centre by 0.1 eV, or by 0.3 for an early metal's d and 0.7 for a metal's p."}, "notes": ["Our DFT code projects the states on free atoms' orbitals, made orthogonal by Löwdin's method, and our own script averages over energy, so counts and shares are approximate.", "A shell's centre is the mean energy of the middle 80% of its filled states, over all its element's atoms, and its marks are the means around their 10% and 90% points. Its count includes its share of the bonds, so a formally empty shell has one too.", "What a shell has below the lowest energy that is counted, as in the 2s bands of N, O and F, is left out, so its count can be short.", "Energies are from the Fermi level, and states are counted down to −12 eV, or −17 for Sn 5s. A shell may have gaps between its marks, so its centre is a mean and needn't be a level. Weight in a distant band can pull a mark far out, and the centre too.", "Densities of states are of both spins, and are converged to about 5%, except beside narrow peaks and in dips. Those at the Fermi level are averaged over about 0.1 eV, so beside a steep edge they take in its tail.", "The rest of the states lies in shells that aren't named, such as most elements' outer s, or in no orbital, as between the atoms. Most metals' empty p shells aren't projected on, so their neighbours' counts and shares take in part of that weight.", "The d shell of Sc is wide enough to take in part of the neighbours' states, so its weight in the filled states and at the Fermi level can be too high.", "These states are calculated without spin–orbit coupling, which would split Sn 5p."], "values": {"filled_shells": {"Sc 3d": {"electrons_per_atom": 1.9, "centre_eV": -2.08, "lower_mark_eV": -7.0, "upper_mark_eV": -0.2}, "Sn 5s": {"electrons_per_atom": 1.4, "centre_eV": -8.3, "lower_mark_eV": -8.9, "upper_mark_eV": -6.4}, "Sn 5p": {"electrons_per_atom": 3.4, "centre_eV": -2.92, "lower_mark_eV": -4.2, "upper_mark_eV": -1.9}, "O 2p": {"electrons_per_atom": 5.0, "centre_eV": -6.66, "lower_mark_eV": -7.2, "upper_mark_eV": -6.0}}, "states_at_the_fermi_level_per_eV_per_atom": 0.6, "mean_states_per_eV_per_atom_in_ranges_from_the_fermi_level": {"−1.5 to 0 eV": 0.41, "−0.3 to 0 eV": 0.96, "0 to 0.3 eV": 0.51, "0 to 1.5 eV": 0.9}, "shares_at_the_fermi_level_percent": {"Sc 3d": 87, "Sn 5p": 4, "O 2p": 1, "Sn 5s": 1, "the rest": 7}, "states_at_the_fermi_level_per_eV_per_atom_of_its_element": {"Sc 3d": 0.88, "Sn 5s": 0.015, "Sn 5p": 0.12, "O 2p": 0.032}}, "structure": {"cell": {"a": 6.143, "c": 4.681}, "sites": [["Sc", "2a", 0, 0, 0], ["Sc", "4h", 0.2037, 0.7037, 0.5], ["Sn", "2d", 0, 0.5, 0], ["O", "2b", 0, 0, 0.5]], "relaxed_in": "r²SCAN", "starting_structure": "a calculated one from the Alexandria database"}, "ground_state": {"method": "r²SCAN", "program": "our DFT code", "energy_above_hull_meV_per_atom": 61, "magnetic_order": "none"}, "notes_on_the_results": {"notes": ["Within 1.5 eV of the Fermi level the density of states, per eV and atom and averaged over about 0.1 eV, is highest (1.30) at +0.65 eV. Within 1.5 eV of the Fermi level it is lowest (0.013) at −1.20 eV."]}, "run_times": {"this_property": ["Our DFT code, r²SCAN single point with density of states (10 atoms, 288 k-points, 1,694-point k-mesh for the density of states): 12 s on 16 vCPUs (AMD EPYC)."]}}